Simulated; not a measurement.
{"defect": "P in place of In (an antisite)", "place": "3.0 Å into the InP from interface 1, the upper cation-terminated (001) face of InP under Al₂O₃", "stack": "Al₂O₃ on In-terminated InP(001)", "series": ["P on the In site of InP in a stack of Al₂O₃ on In-terminated InP(001), by its depth at interface 1, the upper cation-terminated (001) face of InP under Al₂O₃"], "model": "The clean cell has 262 atoms and is 11.8 × 11.8 Å in the plane. It repeats 19 Å of InP and 13 Å of amorphous Al₂O₃, with no vacuum. The cell is a periodic stack of 19 Å of InP(001), at its own r²SCAN lattice in the plane, and 13 Å of amorphous Al₂O₃, of about 3.2 g/cm³. The channel's two faces have 34 In–O and 2 In–H bonds. The film has just enough oxygen to close every shell. The learned potentials NEP89 and PET-MAD melted the film and cooled it over about 140 ps, with restraints that kept the faces' chosen bonds, the layers and a small dipole, and kept it from crystallising. It was chosen from several such quenches for a clean gap and a weak field in the channel, in r²SCAN, as Al₂O₃ on cation-terminated In₀.₅Ga₀.₅As(001), whose elements were then changed. r²SCAN made and undid 12 defects in it, to let it settle, and relaxed its atoms and its period. A real interface has many local structures, and this is only one model. The disorder of so small a cell leaves a built-in field of about 0.5 V/nm in the film, in HSE06, which shifts its levels with depth.", "method": "Plane-wave PAW DFT in our DFT code, with waves that fade out about a cutoff of 510 eV and end at 561, the one k-point (¼, ¼, ¼) and 0.01 eV of Gaussian smearing. The meta-GGA r²SCAN and the screened hybrid HSE06 each relaxed all the atoms, at a fixed lattice. The learned potential PET-MAD, which knows no charge, relaxed 46 starts near this site and proposed 18 forms. Rough neutral single points, and then the relaxed states' orbitals, suggested which charges could be stable with the Fermi level between about -0.2 and 1.6 eV on HSE06's scale below. No charge past ±4 was tried, nor past ±2 in a cell that differs from the clean one only by an O atom or an added H. r²SCAN relaxed the likeliest forms, and some that were built by rule, with the charge +2, +1, 0, −1 or −2. In each charge that it held, it also relaxed any new form among the lowest two that another learned potential found from those forms and 32 or more distortions. That search had two rounds, whose starts and forms are counted together, repeats included. The second had more and other distortions, and handed up to twice as many forms to r²SCAN. HSE06 relaxed the lowest of them and further starts, with the charge +2, +1, 0 or −1. Each charge's lowest state was then solved again, in every functional, with a free spin and a search for lower electronic states. A charge counts only if it stays at the defect. Its periodic images are removed by this study's own solution of Komsa and Pasquarello's model, with a Gaussian charge and a fitted dipole between layers of calculated permittivity, lined up at the far atoms. As a check, HSE06 relaxed each state again in a cell of twice the area, without that search. A layer's band edges are calculated apart, in the same functional on a k-mesh, and lined up by the potential at its inner atoms. They are the bulk material's, and lack a thin layer's confinement, though a monolayer's are those of the lone sheet. A crystal's have r²SCAN's shift from spin–orbit coupling, which nothing else has, and a glass's lie in the tails of its bands. No energy has vibrations or temperature.", "known_errors": "Against 10 measured levels of dangling bonds at Si and SiC under SiO₂, HSE06 was 0.58 eV off on average (28% of the gap). That failed our check, as it did no better between like cases than predicting no change. On Si its +1/0 levels were on average 0.31 eV too low (28%), and its 0/−1 levels 0.13 eV too high (12%). On SiC those of a C adatom over a second-layer C, which may not be the measured centre, were 2.01 eV too high (62%). Against 46 measured levels of main-group defects in bulk crystals, placed in the middle of such stacks' channels, HSE06 gave a value for 43, and was 0.13 eV off on average (7% of the gap). That missed our marks, but beat predicting no change between like cases. Against 24 measured levels of transition metals placed likewise, HSE06 was 0.18 eV off on average (13% of the gap). That passed our check. Against 9 measured levels in insulators, which are less surely assigned, HSE06 gave a value for 7, and was 0.54 eV off on average (8% of the insulator's calculated gap), mostly too low. That missed our marks, but beat predicting no change between like cases. Against 36 measured valence offsets at insulators, HSE06 was 0.73 eV off on average (36% of their size), mostly too low. That missed our marks, but beat predicting no change between like cases. HSE06's isotropic hyperfine couplings were a median of 22% from 9 measured ones. That missed our marks, but beat predicting no change between like cases. This stack's HSE06 barrier for electrons from the valence edge of InP into amorphous Al₂O₃, as a mean over its interfaces, is 0.16 eV (4%) over the median of 2 laboratories' measurements, which span 0.6 eV. A 4×4 k-mesh moved r²SCAN's formation energies of seven defects by up to 0.03 eV (about 1%) in a stack on Si that is 12 Å wide, and a Si vacancy's by 0.18 eV (about 5%) in one of 11 Å. The search for forms had one round unless the method says two, and it can miss a lower one, above all in a glass. After one round, a harder search put some charge over 0.1 eV lower in r²SCAN in 18 of 70 random defects, by 0.55 eV on average (19% of those formation energies) and up to 1.3. After two, a third round did so in 8 of 50 others, by 0.47 eV on average (23% of those formation energies) and up to 1.0. A state with fewer than two unpaired electrons had our DFT code's light search for lower electronic states, and its standard one lowered none of 180 such states. In 139 defects, VASP's r²SCAN levels on the same structures differed by 0.02 eV on average (0.8% of the first layer's HSE06 gap).", "notes": ["In HSE06 these atoms have left their sites in the clean stack, by up to 1.9 Å: in charge +2, P94; in charge 0, P89 and In99. The energies and levels of such a charge include that rearrangement.", "In HSE06's charge 0 the atoms that have moved or rebonded reach nearly or right across the cell, so that form may need its own periodic images. A cell of twice the area gave no check of it.", "In the cell of twice the area, the stack rearranged far from the defect in charge +2, so that gives no check."], "conventions": "Edges, levels and orbitals count from each functional's own valence edge of InP, where that layer comes nearest to the defect. A formation energy has the Fermi level there, and exchanges atoms with black P and tetragonal In. A solid element has its r²SCAN structure, a dense k-mesh, and no spin unless it's Cr, Mn, Fe, Co or Ni. A hybrid's energy for a metal is a doubtful zero, as the program often warned there of an unstable state, and its search lowered Co and Ni by 0.1 to 0.3 eV an atom. Atoms keep their numbers in the clean stack. The near atoms' places count from the defect's centre, with z across the layers. Each is at its periodic image nearest that, so a bond may cross the cell's edge. An IAO charge is an atom's charge in our DFT code's intrinsic atomic orbitals. A distortion includes any shift of whole layers against each other, which so small a cell can exaggerate.", "the_site_in_the_clean_stack_in_HSE06": {"atoms": [{"atom": "In81", "bonds_angstrom": ["P 2.561", "P 2.576", "P 2.577", "P 2.585"], "bond_angles_degrees": [105.5, 108.4, 109.8, 109.9, 111.5, 111.6], "iao_charge": 0.33}]}, "band_edges_eV": {"HSE06": {"InP": {"valence": 0.0, "conduction": 1.32}, "amorphous Al₂O₃": {"valence": -1.74, "conduction": 3.7}}, "HISS": {"InP": {"valence": 0.0, "conduction": 1.7}, "amorphous Al₂O₃": {"valence": -2.21, "conduction": 4.3}}, "TASK": {"InP": {"valence": 0.0, "conduction": 1.78}, "amorphous Al₂O₃": {"valence": -1.28, "conduction": 4.84}}, "r²SCAN": {"InP": {"valence": 0.0, "conduction": 1.0}, "amorphous Al₂O₃": {"valence": -1.17, "conduction": 3.2}}, "G₀W₀ from HSE06, in the bulk crystal, on HSE06's scale, with no like correction to the defect's levels": {"known_error": "G₀W₀'s edges aren't shown to be better than the hybrids'. It has no vertex terms or vibrations, its gap of Si is 1.41 eV, or 26% over the 1.12 measured at room temperature, and a start from r²SCAN made seven crystals' gaps 6 to 15% narrower.", "InP": {"valence": -0.57, "conduction": 0.9}}}, "lowest held charges as the Fermi level rises through the gap of InP": {"HSE06": ["+2", "0"], "HISS": ["+2", "0"], "TASK": ["+2", "0"], "r²SCAN": ["+2", "0"]}, "charge_transition_levels": [{"charges": "+2/+1", "eV": {"HSE06": 0.96, "HISS": 1.14, "TASK": 0.57, "r²SCAN": 0.59}, "against InP": {"in the gap": ["HSE06", "HISS", "TASK", "r²SCAN"]}, "in_HSE06": {"both_charges_can_be_the_lowest": false, "note": "The two charges differ in their bonds, so the distortion and any relaxation energy include that rebonding, which may have a barrier.", "from the edges of InP, eV": {"over_valence": 0.96, "under_conduction": 0.37}, "from the edges of amorphous Al₂O₃, eV": {"over_valence": 2.7, "under_conduction": 2.74}, "at the fixed atoms of charge +1": {"vertical_level_eV": 0.26, "relaxation_energy_eV": 0.7}}}, {"charges": "+2/0", "eV": {"HSE06": 0.56, "HISS": 0.73, "TASK": 0.44, "r²SCAN": 0.28}, "against InP": {"in the gap": ["HSE06", "HISS", "TASK", "r²SCAN"]}, "in_HSE06": {"both_charges_can_be_the_lowest": true, "note": "The two charges differ in their bonds, so the distortion and any relaxation energy include that rebonding, which may have a barrier.", "from the edges of InP, eV": {"over_valence": 0.56, "under_conduction": 0.76}, "from the edges of amorphous Al₂O₃, eV": {"over_valence": 2.3, "under_conduction": 3.13}}}, {"charges": "+1/0", "eV": {"HSE06": 0.17, "HISS": 0.31, "TASK": 0.32, "r²SCAN": -0.03}, "against InP": {"in the gap": ["HSE06", "HISS", "TASK"], "under the valence edge": ["r²SCAN"]}, "in_HSE06": {"both_charges_can_be_the_lowest": false, "note": "The two charges differ in their bonds, so the distortion and any relaxation energy include that rebonding, which may have a barrier.", "from the edges of InP, eV": {"over_valence": 0.17, "under_conduction": 1.16}, "from the edges of amorphous Al₂O₃, eV": {"over_valence": 1.91, "under_conduction": 3.53}, "at the fixed atoms of charge +1": {"vertical_level_eV": 1.24, "relaxation_energy_eV": 1.07}}}], "U = E(q+1) + E(q−1) − 2E(q), in eV, by q": {"+1": {"HSE06": -0.79, "HISS": -0.83, "TASK": -0.25, "r²SCAN": -0.62}, "0": {"r²SCAN": 1.54}}, "charge_states": [{"charge": "+2", "formation_energy_eV": {"HSE06": 0.92, "HISS": 0.96, "r²SCAN": 1.5}, "in_HSE06": {"net_spin_moment_mu_B": 0, "atoms": [{"atom": "P263", "bonds_angstrom": {"P94": 2.144, "P73": 2.226, "P89": 2.27}, "bond_angles_degrees": [109.3, 109.5, 111.7], "iao_charge": 0.13}, {"atom": "P94", "bonds_angstrom": {"P263": 2.144, "P78": 2.23, "In86": 2.835}, "bond_angles_degrees": [109.1, 109.2, 113.3], "iao_charge": -0.12, "iao_charge_in_the_clean_stack": -0.35}, {"atom": "In97", "bonds_angstrom": {"O109": 2.03, "O107": 2.082, "O112": 2.142, "P91": 2.566}, "bond_angles_degrees": [83.5, 96.0, 111.0, 113.9, 118.3, 135.7], "iao_charge": 1.08, "iao_charge_in_the_clean_stack": 0.86}, {"atom": "In102", "bonds_angstrom": {"H114": 1.71, "O108": 2.087, "P93": 2.516}, "bond_angles_degrees": [112.5, 121.6, 124.6], "iao_charge": 0.74, "iao_charge_in_the_clean_stack": 0.58}, {"atom": "In99", "bonds_angstrom": {"O105": 2.105, "O111": 2.141, "P89": 2.558, "P96": 2.728}, "bond_angles_degrees": [82.7, 101.9, 106.8, 109.4, 114.1, 140.0], "iao_charge": 0.9, "iao_charge_in_the_clean_stack": 1.0}, {"atom": "O184", "bonds_angstrom": {"Al202": 1.723, "Al143": 1.782, "Al207": 1.847}, "bond_angles_degrees": [88.8, 128.8, 132.6], "iao_charge": -0.91, "iao_charge_in_the_clean_stack": -0.9}, {"atom": "O112", "bonds_angstrom": {"Al180": 1.788, "In100": 2.116, "In97": 2.142}, "bond_angles_degrees": [105.1, 116.8, 133.5], "iao_charge": -0.86, "iao_charge_in_the_clean_stack": -0.88}, {"atom": "Al143", "bonds_angstrom": {"O105": 1.731, "O162": 1.742, "O184": 1.782, "O238": 1.785}, "bond_angles_degrees": [87.0, 96.5, 107.9, 111.6, 119.1, 127.6], "iao_charge": 1.3, "iao_charge_in_the_clean_stack": 1.32}], "new_bonds_angstrom": {"P73–P263": 2.23, "P78–P94": 2.23, "P89–P263": 2.27, "P94–P263": 2.14, "In97–O112": 2.14, "Al143–O184": 1.78}, "broken_bonds_angstrom": {"P94–In97": 5.29, "P94–In102": 3.38, "In99–O184": 3.13, "O112–Al143": 2.93}, "largest_move_of_a_host_atom_angstrom": {"within 5 Å": 1.78, "beyond": 0.89}, "included_correction_for_periodic_images_eV": 0.14, "near_atoms_angstrom": {"P94": [-0.79, -0.89, -0.29], "P263": [1.29, -1.32, -0.03], "P78": [-1.03, 0.63, -1.89], "P89": [2.37, 0.54, 0.7], "In88": [-2.36, 2.25, -0.46], "In99": [1.12, 2.0, 2.39], "H114": [-1.04, -0.15, 3.27], "P73": [2.23, -2.03, -1.92], "In102": [-2.54, -0.61, 2.59], "P96": [-0.73, 3.53, 1.08], "In86": [-2.18, -3.31, -0.82], "In67": [0.65, 2.2, -3.38], "P93": [-3.92, 0.83, 1.06], "O107": [2.23, -1.86, 3.23], "In70": [-2.4, -0.61, -3.66], "In84": [3.72, 2.33, -0.67], "O111": [1.32, 0.86, 4.19], "In98": [3.82, -1.03, 2.11], "O105": [2.02, 3.86, 2.74], "O108": [-3.33, -2.32, 3.49], "P91": [1.95, -4.92, 0.83], "In97": [1.84, -3.9, 3.18], "Al202": [1.1, 1.72, 5.74], "O109": [0.5, -3.9, 4.7], "O184": [0.59, 3.27, 5.2], "Al143": [1.5, 4.49, 4.27], "In100": [3.46, 5.21, 1.95], "O162": [0.07, 5.48, 4.34], "O112": [3.45, -5.26, 3.58], "O238": [2.92, 4.55, 5.35], "Al207": [-0.33, 4.64, 6.03], "Al180": [4.71, -4.7, 4.72]}}, "higher_forms_without_the_electronic_search": {"HSE06": [{"eV_higher": 0.13, "net_spin_moment_mu_B": 0, "new_bonds_angstrom": {"P73–P263": 2.27, "P78–P263": 2.26, "P89–P263": 2.26, "P94–P263": 2.27}, "broken_bonds_angstrom": {"P89–In99": 2.93}}], "r²SCAN": [{"eV_higher": 0.05, "net_spin_moment_mu_B": 0, "new_bonds_angstrom": {"P73–P263": 2.28, "P78–P263": 2.27, "P89–P263": 2.26, "P94–P263": 2.27}}, {"eV_higher": 0.93, "net_spin_moment_mu_B": 0, "new_bonds_angstrom": {"P73–P263": 2.25, "P78–P89": 2.25, "P89–P263": 2.15, "P94–P263": 2.3, "In98–O113": 2.25}, "broken_bonds_angstrom": {"P89–In98": 4.67, "P89–In99": 3.66, "In101–O113": 2.54}}]}}, {"charge": "+1", "formation_energy_eV": {"HSE06": 1.87, "HISS": 2.1, "r²SCAN": 2.08}, "in_HSE06": {"net_spin_moment_mu_B": 1, "atoms": [{"atom": "P263", "bonds_angstrom": {"P78": 2.266, "P89": 2.28, "P94": 2.287}, "bond_angles_degrees": [109.4, 110.1, 110.7], "iao_charge": 0.28}, {"atom": "P73", "bonds_angstrom": {"In82": 2.529, "In66": 2.551, "In65": 2.568}, "bond_angles_degrees": [104.8, 106.2, 109.0], "iao_charge": -0.27, "iao_charge_in_the_clean_stack": -0.32}], "new_bonds_angstrom": {"P78–P263": 2.27, "P89–P263": 2.28, "P94–P263": 2.29}, "largest_move_of_a_host_atom_angstrom": {"within 5 Å": 0.31, "beyond": 0.11}, "hirshfeld_spins": {"P73": 0.32, "P263": 0.17, "P94": 0.06, "P89": 0.06}, "hyperfine_couplings_MHz": [{"atom": "P263", "isotope": "P-31", "isotropic": 2052.0, "principal_values": [2011.7, 2013.2, 2131.1]}, {"atom": "P73", "isotope": "P-31", "isotropic": 841.6, "principal_values": [729.8, 730.6, 1064.4]}, {"atom": "P78", "isotope": "P-31", "isotropic": 79.3, "principal_values": [62.9, 66.5, 108.5]}, {"atom": "P94", "isotope": "P-31", "isotropic": 67.6, "principal_values": [46.3, 51.4, 105.1]}], "localised_orbitals": [{"eV": 0.32, "spin": "up", "filling": 1.0, "share_on_the_near_atoms": 0.74, "largest_shares": {"P73": 0.26, "P263": 0.17, "P94": 0.06, "P89": 0.06}}, {"eV": 1.19, "spin": "down", "filling": 0.0, "share_on_the_near_atoms": 0.71, "largest_shares": {"P73": 0.22, "P263": 0.13, "P94": 0.07, "P78": 0.06}}], "included_correction_for_periodic_images_eV": 0.04, "near_atoms_angstrom": {"P263": [0.66, -0.51, -0.4], "P78": [-0.63, 0.76, -1.75], "P94": [-0.65, -1.86, 0.91], "P89": [1.97, 0.83, 0.9], "In88": [-2.2, 2.28, -0.36], "In102": [-2.35, -0.7, 2.57], "P73": [2.17, -2.0, -2.01], "In99": [0.97, 2.45, 2.89], "P96": [-0.68, 3.71, 1.14], "H114": [-1.49, 0.34, 3.65], "P93": [-3.78, 0.82, 1.05], "In86": [-2.19, -3.41, -0.59], "In70": [-2.15, -0.62, -3.47], "In67": [0.77, 2.31, -3.41], "O107": [2.14, -1.72, 3.17], "In98": [3.65, -0.86, 2.01], "In84": [3.6, 2.29, -0.6], "In65": [0.75, -3.57, -3.46], "In66": [3.68, -0.6, -3.53], "In82": [3.71, -3.53, -0.71]}}, "change of HSE06's formation energy in a cell of twice the area, eV": 0.05, "higher_forms_without_the_electronic_search": {"HSE06": [{"eV_higher": 0.13, "net_spin_moment_mu_B": 1, "new_bonds_angstrom": {"P73–P263": 2.22, "P78–P94": 2.23, "P89–P263": 2.26, "P94–P263": 2.13, "In97–O112": 2.15, "Al143–O184": 1.78}, "broken_bonds_angstrom": {"P94–In97": 5.42, "P94–In102": 3.07, "In99–O184": 3.15, "O112–Al143": 2.9}}], "r²SCAN": [{"eV_higher": 0.04, "net_spin_moment_mu_B": 1, "new_bonds_angstrom": {"P73–P263": 2.3, "P78–P263": 2.29, "P89–P263": 2.28}}, {"eV_higher": 0.2, "net_spin_moment_mu_B": 1, "new_bonds_angstrom": {"P73–P263": 2.23, "P78–P94": 2.24, "P89–P263": 2.27, "P94–P263": 2.13, "In97–O112": 2.15, "Al143–O184": 1.79}, "broken_bonds_angstrom": {"P94–In97": 5.4, "P94–In102": 3.04, "In99–O184": 3.14, "O112–Al143": 2.87}}, {"eV_higher": 0.28, "net_spin_moment_mu_B": 1, "new_bonds_angstrom": {"P73–P263": 2.22, "P78–P94": 2.24, "In86–In102": 3.2, "P89–P94": 2.27, "P94–P263": 2.13, "In97–O112": 2.16, "Al143–O184": 1.81}, "broken_bonds_angstrom": {"In86–P94": 3.9, "P94–In97": 5.27, "P94–In102": 3.51, "In99–O184": 3.02, "O112–Al143": 2.74}}]}}, {"charge": "0", "formation_energy_eV": {"HSE06": 2.04, "HISS": 2.42, "r²SCAN": 2.05}, "in_HSE06": {"net_spin_moment_mu_B": 0, "atoms": [{"atom": "P263", "bonds_angstrom": {"P89": 2.169, "P94": 2.199, "P78": 2.244}, "bond_angles_degrees": [103.0, 106.7, 119.9], "iao_charge": 0.1}, {"atom": "P89", "bonds_angstrom": {"P263": 2.169, "P73": 2.221, "In98": 2.863, "In84": 2.886}, "bond_angles_degrees": [88.2, 108.4, 111.5, 112.6, 114.9, 119.4], "iao_charge": -0.04, "iao_charge_in_the_clean_stack": -0.33}, {"atom": "In99", "bonds_angstrom": {"O105": 2.112, "O137": 2.196, "O111": 2.203, "In98": 2.933}, "bond_angles_degrees": [83.5, 84.3, 86.7, 93.7, 106.5, 166.1], "iao_charge": 0.75, "iao_charge_in_the_clean_stack": 1.0}, {"atom": "P94", "bonds_angstrom": {"P263": 2.199, "In102": 2.546, "In86": 2.549}, "bond_angles_degrees": [93.4, 103.4, 120.2], "iao_charge": -0.32, "iao_charge_in_the_clean_stack": -0.35}, {"atom": "In97", "bonds_angstrom": {"O109": 2.049, "O107": 2.076, "O112": 2.159, "P91": 2.544}, "bond_angles_degrees": [83.9, 95.8, 108.2, 115.0, 116.3, 138.0], "iao_charge": 1.06, "iao_charge_in_the_clean_stack": 0.86}, {"atom": "P96", "bonds_angstrom": {"In104": 2.469, "In83": 2.514, "In88": 2.549}, "bond_angles_degrees": [95.7, 96.4, 101.9], "iao_charge": -0.32, "iao_charge_in_the_clean_stack": -0.31}, {"atom": "O184", "bonds_angstrom": {"Al202": 1.714, "Al143": 1.777, "Al207": 1.834}, "bond_angles_degrees": [89.6, 128.9, 135.8], "iao_charge": -0.92, "iao_charge_in_the_clean_stack": -0.9}, {"atom": "O112", "bonds_angstrom": {"Al180": 1.781, "In100": 2.122, "In97": 2.159}, "bond_angles_degrees": [103.9, 119.0, 132.0], "iao_charge": -0.86, "iao_charge_in_the_clean_stack": -0.88}], "new_bonds_angstrom": {"P73–P89": 2.22, "P78–P263": 2.24, "P89–P263": 2.17, "P94–P263": 2.2, "In97–O112": 2.16, "In98–In99": 2.93, "In99–O137": 2.2, "Al143–O184": 1.78}, "broken_bonds_angstrom": {"P89–In99": 3.72, "P94–In97": 3.98, "P96–In99": 4.07, "In99–O184": 3.6, "O112–Al143": 2.98}, "largest_move_of_a_host_atom_angstrom": {"within 5 Å": 1.93, "beyond": 1.17}, "included_correction_for_periodic_images_eV": 0.0, "near_atoms_angstrom": {"P263": [0.0, 0.0, 0.0], "P89": [2.09, -0.41, -0.41], "P94": [-0.73, -1.92, 0.78], "P78": [-0.87, 0.85, -1.88], "In88": [-2.28, 2.45, -0.45], "In102": [-2.28, -0.82, 2.47], "P73": [2.32, -1.94, -2.0], "P93": [-3.73, 0.85, 1.01], "P96": [-0.71, 3.74, 1.1], "In99": [2.51, 1.75, 2.59], "H114": [-1.6, 0.2, 3.69], "In86": [-2.32, -3.35, -0.62], "In84": [3.48, 2.11, -0.66], "In67": [0.68, 2.32, -3.39], "In98": [3.6, -0.9, 1.97], "In70": [-2.28, -0.57, -3.52], "O107": [2.23, -1.89, 3.25], "O111": [1.48, 0.78, 4.28], "O105": [2.11, 3.82, 2.74], "In97": [1.81, -3.91, 3.1], "In83": [0.45, 5.29, -0.51], "P91": [2.01, -4.89, 0.76], "Al202": [1.11, 1.67, 5.75], "O109": [0.48, -3.96, 4.66], "O137": [4.07, 2.19, 4.08], "In104": [-2.38, 5.39, 1.87], "O184": [0.62, 3.23, 5.26], "Al143": [1.47, 4.4, 4.23], "In100": [3.47, 5.23, 1.9], "O112": [3.43, -5.26, 3.56], "Al207": [-0.32, 4.61, 6.02], "Al180": [4.69, -4.74, 4.7]}}, "higher_forms_without_the_electronic_search": {"r²SCAN": [{"eV_higher": 0.29, "net_spin_moment_mu_B": 0, "new_bonds_angstrom": {"P73–P89": 2.26, "P78–P263": 2.24, "In84–P263": 2.86, "P89–P94": 2.26, "P89–P263": 2.15, "In97–O112": 2.2, "In98–In99": 2.87, "In99–O137": 2.2, "Al143–O184": 1.78}, "broken_bonds_angstrom": {"In84–P89": 4.08, "P89–In98": 3.06, "P89–In99": 4.11, "P94–In97": 3.41, "P96–In99": 4.09, "In99–O184": 3.6, "O112–Al143": 2.96}}, {"eV_higher": 0.73, "net_spin_moment_mu_B": 0, "new_bonds_angstrom": {"P78–P263": 2.28, "P89–P263": 2.27, "P94–P263": 2.27}}, {"eV_higher": 0.78, "net_spin_moment_mu_B": 0, "new_bonds_angstrom": {"P73–P263": 2.35, "P78–P263": 2.34, "P89–P263": 2.32}}, {"eV_higher": 1.01, "net_spin_moment_mu_B": 0, "new_bonds_angstrom": {"P73–P263": 2.26, "P89–P263": 2.28, "P94–P263": 2.27}}]}}], "to_add_to_HSE06's_formation_energies_eV": {"with P from InP that is in equilibrium with the element In": 0.67, "with In from InP that is in equilibrium with the element P": -0.67}, "HSE06's levels beyond that range, without the electronic search, eV": {"0/−1": 1.81}, "agreement_of_the_functionals": {"formation_energies_of_one_sign": "3 of 3"}, "run_times": ["r²SCAN relaxation in our DFT code (262 atoms): 101 s on 16 vCPUs (AMD EPYC).", "search of the defect's forms with the learned potential PET-MAD, 2 runs (262 atoms): 191 to 233 s each on 16 vCPUs (AMD EPYC).", "r²SCAN single point with a search for lower states in our DFT code (262 atoms): 168 s on 16 vCPUs (AMD EPYC).", "r²SCAN rough single points on the proposed forms in our DFT code, 3 runs (262 atoms): 52 to 236 s each on 16 vCPUs (AMD EPYC 9755, Intel Xeon 6975P-C).", "r²SCAN relaxation in our DFT code, 33 runs (262 atoms): 11 to 32 s each on one H100.", "relaxations with a learned potential, and not DFT, 8 runs (262 atoms): 6 to 15 s each on one shared H100.", "r²SCAN single point with a search for lower states in our DFT code, 6 runs (262 atoms): 15 to 20 s each on one H100.", "HSE06 relaxation in our DFT code (262 atoms): 233 s on 32 vCPUs (AMD EPYC).", "HSE06 single point with a search for lower states in our DFT code (262 atoms): 54 s on one H200.", "HSE06 relaxation in our DFT code, 9 runs (262 to 524 atoms): 20 to 100 s each on one H100.", "HSE06 single point with a search for lower states in our DFT code, 5 runs (262 atoms): 47 to 61 s each on one H100.", "HISS single point with a search for lower states in our DFT code, 3 runs (262 atoms): 67 to 81 s each on one H100.", "HISS single point with a search for lower states in our DFT code (262 atoms): 61 s on one H200.", "TASK single point with a search for lower states in our DFT code, 3 runs (262 atoms): 15 to 20 s each on one H100.", "TASK single point with a search for lower states in our DFT code (262 atoms): 163 s on 16 vCPUs (AMD EPYC).", "HSE06 relaxation in our DFT code (524 atoms): 54 s on one H200."]}